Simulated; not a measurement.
{"formula": "MoCo2Rh", "space_group": "Ama2", "property": "relaxed structure and formation energy", "method": {"name": "r²SCAN", "program": "dft", "known_error": "On magnetic metals in our tests, it missed measured formation enthalpies by 0.08 eV per atom and volumes by 2% on average. Its competing phases and elements may have used any of our builds. Put on one zero, their energies agreed within 0.13 meV per atom in nine of ten, but about one magnetic run in fifty ended in another state."}, "notes": ["A learned potential took the relaxation's first steps, and DFT finished it. No distortion of lower symmetry was looked for, except any that an order of spins or orbitals brings, so the crystal may be unstable against one.", "The hull is built from a list of measured and predicted phases of these elements, in the same method. Most of those were relaxed by a learned potential and then loosely by DFT, which in a few left the potential's cell as it was.", "In our tests the cohesive energies of 22 transition metals missed by 0.4 eV per atom on average, and a compound carries its elements' errors in proportion.", "The states at the Fermi level are averaged over about 0.1 eV.", "A label such as Co1 counts that element's sites, in the structure's order.", "The formation energy is relative to bcc Mo, ferromagnetic fcc Co (lower in r²SCAN than its usual form) and fcc Rh.", "Our list of phases has no other structure of this formula, so none was compared.", "r²SCAN puts the magnetic metals Cr, Fe and Co too low in energy beside many of their compounds, so one that has been made can seem unstable, most of all where that element is among its competing phases. In our tests, the formation energies of CoSb, Co₂P, Zr₂Co, HfCo₂, FeGe, FeSi and Cr₃Si lay about 0.1 to 0.2 eV per atom above measured ones, but those of Pt's alloys with Cr or Fe (CrPt₃, FePt, FePt₃ and Fe₃Pt) lay about as far below.", "r²SCAN can give a metal moments that are too large, or that the real one lacks, and can choose the wrong order."], "caution": "Some of these results are doubtful; see the notes after them.", "structure": {"cell": {"a": 4.228, "b": 9.115, "c": 5.207}, "sites": [["Mo", "4b", 0.25, 0.1688, 0], ["Co", "4b", 0.25, 0.1629, 0.4871], ["Co", "4b", 0.25, 0.4173, 0.746], ["Rh", "4b", 0.25, 0.4132, 0.2382]], "relaxed_in": "r²SCAN", "before_relaxation": {"source": "a calculated one from the Open Quantum Materials Database", "space_group": "Ama2", "cell": {"a": 4.198, "b": 9.158, "c": 5.23}, "sites": [["Mo", "4b", 0.25, 0.168, 0], ["Co", "4b", 0.25, 0.1647, 0.4827], ["Co", "4b", 0.25, 0.4188, 0.7429], ["Rh", "4b", 0.25, 0.4147, 0.232]]}}, "values": {"formation_energy_eV_per_atom": 0.003, "energy_above_hull_meV_per_atom": 99, "cohesive_energy_eV_per_atom": 5.13, "band_gap_eV": 0.0, "states_at_fermi_level_per_eV_per_atom": 0.61, "unenhanced_sommerfeld_coefficient_mJ_per_K2_per_mol_of_atoms": 1.45, "density_g_per_cm3": 10.48, "volume_Å3_per_atom": 12.54, "magnetic_order": "antiferromagnetic", "kind_of_order_is_decided_in_this_method": true, "net_moment_μB_per_formula_unit": 0.0, "dimensions_of_bonding": 3, "is_polar": true, "nearest_neighbours_Å": {"Mo–Co": 2.54, "Mo–Rh": 2.55, "Co–Rh": 2.56}, "neighbours": {"Mo": "8 Co at 2.54 to 2.67 Å and 4 Rh (1 at 2.55, 2 at 2.62 and 1 at 2.70 Å) [anticuboctahedron]", "Co1": "4 Mo (1 at 2.54, 2 at 2.61 and 1 at 2.67 Å), 4 Co (3 at 2.57 and 1 at 2.68 Å) and 4 Rh (2 at 2.58 and 2 at 2.62 Å) [anticuboctahedron]", "Co2": "2 Rh at 2.56 and 2.64 Å, 6 Co (3 at 2.57, 2 at 2.60 and 1 at 2.68 Å) and 4 Mo (2 at 2.59, 1 at 2.62 and 1 at 2.63 Å) [anticuboctahedron]", "Rh": "4 Mo (1 at 2.55, 2 at 2.62 and 1 at 2.70 Å), 6 Co at 2.56 to 2.64 Å and 2 Rh at 2.64 Å [anticuboctahedron]"}, "shortest_distances_of_other_pairs_Å": {"Mo–Mo": 3.67}, "lowest_mixture_of_other_formulas": [{"formula": "Co", "share_of_atoms": 0.5}, {"formula": "MoRh2", "space_group": "Pnma", "share_of_atoms": 0.375, "formation_energy_eV_per_atom": -0.256, "structure_is_from": "Alexandria"}, {"formula": "Mo", "share_of_atoms": 0.125}], "energy_above_that_mixture_meV_per_atom": 99}, "notes_on_the_results": {"notes": ["In its magnetic order, a distortion strains the crystal by up to 0.4% and shifts atoms by up to 0.01 Å, which is averaged out in the structure that is given."]}, "run_times": {"relaxation_and_ground_state": ["The learned potential PET-OMat, first guess at the structure, which DFT may not use (8 atoms): 5 s on 4 vCPUs (Intel Xeon).", "r²SCAN single point, 8 runs (8 atoms): from 13 s (96 k-points, spin-polarised) to 78 s (336 k-points, spin-polarised, light settings) on 4 vCPUs (Intel Xeon), summing to 5.2 min.", "r²SCAN single point, 14 runs (spin-polarised): from 11 s to 73 s (both of those: 16 atoms, 180 k-points, light settings) on 16 vCPUs, summing to 6.6 min.", "r²SCAN relaxation, 4 runs (spin-polarised): from 10 s (8 atoms, 360 k-points, 6 steps) to 30 s (16 atoms, 180 k-points, 5 steps) on 16 vCPUs, summing to 87 s.", "r²SCAN single point, 2 runs (8 atoms, 336 k-points, spin-polarised, light settings): 1.8 to 7.8 min each on 4 vCPUs (Intel Xeon).", "r²SCAN single point with band energies (16 atoms, 480 k-points, bands at 312 k-points, spin-polarised): 53 s on 16 vCPUs (AMD EPYC).", "Together these used 3.4 vCPU-hours."]}}